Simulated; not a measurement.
{"formula": "Co4AlSe8", "space_group": "F-43m", "property": "relaxed structure and formation energy", "method": {"name": "r²SCAN", "program": "dft", "known_error": "On compounds other than oxides and halides in our tests, it missed measured formation enthalpies by 0.06 eV per atom and volumes by 1.6% on average. Its competing phases and elements may have used any of our builds. Put on one zero, their energies agreed within 0.13 meV per atom in nine of ten, but about one magnetic run in fifty ended in another state."}, "notes": ["A learned potential took the relaxation's first steps, and DFT finished it. No distortion of lower symmetry was looked for, except any that an order of spins or orbitals brings, so the crystal may be unstable against one.", "The hull is built from a list of measured and predicted phases of these elements, in the same method. Most of those were relaxed by a learned potential and then loosely by DFT, which in a few left the potential's cell as it was.", "In our tests the cohesive energies of 22 transition metals missed by 0.4 eV per atom on average, and a compound carries its elements' errors in proportion.", "The states at the Fermi level are averaged over about 0.1 eV.", "A label such as Se1 counts that element's sites, in the structure's order.", "The formation energy is relative to ferromagnetic fcc Co (lower in r²SCAN than its usual form), fcc Al and trigonal Se.", "Our list of phases has no other structure of this formula, so none was compared."], "structure": {"cell": {"a": 10.051}, "sites": [["Co", "16e", 0.3792, 0.3792, 0.3792], ["Al", "4a", 0, 0, 0], ["Se", "16e", 0.1376, 0.1376, 0.1376], ["Se", "16e", 0.6115, 0.6115, 0.6115]], "relaxed_in": "r²SCAN", "before_relaxation": {"source": "a guess, made by putting other elements into a known structure and scaling its cell", "space_group": "F-43m", "cell": {"a": 10.174}, "sites": [["Co", "16e", 0.3793, 0.3793, 0.3793], ["Al", "4a", 0, 0, 0], ["Se", "16e", 0.1401, 0.1401, 0.1401], ["Se", "16e", 0.6099, 0.6099, 0.6099]]}}, "values": {"formation_energy_eV_per_atom": -0.423, "energy_above_hull_meV_per_atom": 43, "cohesive_energy_eV_per_atom": 3.71, "band_gap_eV": 0.0, "states_at_fermi_level_per_eV_per_atom": 0.82, "unenhanced_sommerfeld_coefficient_mJ_per_K2_per_mol_of_atoms": 1.94, "density_g_per_cm3": 5.85, "volume_Å3_per_atom": 19.52, "magnetic_order": "none", "dimensions_of_bonding": 3, "is_polar": false, "nearest_neighbours_Å": {"Co–Se": 2.34, "Al–Se": 2.4}, "neighbours": {"Co": "6 Se (3 at 2.34 and 3 at 2.44 Å) [CoSe₆ octahedron, angles 82 to 96°]", "Al": "4 Se at 2.40 Å [AlSe₄ tetrahedron]", "Se1": "1 Al at 2.40 Å and 3 Co at 2.44 Å", "Se2": "3 Co at 2.34 Å"}, "shortest_distances_of_other_pairs_Å": {"Co–Co": 3.43}, "lowest_mixture_of_other_formulas": [{"formula": "Co3Se4", "space_group": "Fd-3m", "share_of_atoms": 0.404, "formation_energy_eV_per_atom": -0.339, "structure_is_from": "the Materials Project"}, {"formula": "CoSe2", "space_group": "Pnnm", "share_of_atoms": 0.404, "formation_energy_eV_per_atom": -0.335, "structure_is_from": "the Materials Project"}, {"formula": "Al2Se3", "space_group": "Cc", "share_of_atoms": 0.192, "formation_energy_eV_per_atom": -1.006, "structure_is_from": "the Materials Project"}], "energy_above_that_mixture_meV_per_atom": 43}, "notes_on_the_results": {"notes": ["Through its 6 Se, Co shares edges with 6 Co, and corners with 3 Al. Through its 4 Se, Al shares corners with 12 Co.", "No lower state came from starting with parallel or opposed spins.", "Its Fermi level lies less than 0.1 eV below a gap of about 0.7 eV, with 1 hole between them for every 13 atoms."]}, "run_times": {"relaxation_and_ground_state": ["The learned potential PET-OMat, first guess at the structure, which DFT may not use (13 atoms): 10 s on 4 vCPUs (AMD EPYC).", "r²SCAN single point, 6 runs (13 atoms): from 20 s (4×4×4 k-mesh, spin-polarised) to 52 s (6×6×6 k-mesh, spin-polarised, light settings) on 4 vCPUs (Intel Xeon), summing to 3.0 min.", "r²SCAN single point, 8 runs (spin-polarised, light settings): from 23 s (13 atoms, 6×6×6 k-mesh) to 50 s (26 atoms, 108 k-points) on 16 vCPUs (AMD EPYC), summing to 4.4 min.", "r²SCAN relaxation (13 atoms, 6×6×6 k-mesh, 8 steps): 11 s on 16 vCPUs (Intel Xeon).", "r²SCAN single point with band energies (13 atoms, 6×6×6 k-mesh, bands at 45 k-points): 64 s on 4 vCPUs (Intel Xeon).", "Together these used 90 vCPU-minutes."]}}